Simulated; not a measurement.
{"material": "VPd₂ on GaN(000-1)", "family": "contacts to nitride semiconductors", "design": {"semiconductor": "GaN", "face": "(000-1)", "contact": "VPd2"}, "name": "VPd₂ on GaN(000-1)", "semiconductor": "GaN", "semiconductor_face": "(000-1)", "contact": "VPd2", "contact_structure": "relaxed from COD 1523676", "contact_space_group": "Immm", "spin": "none, so any magnetic order is left out", "terminating_element": null, "segregated_element": null, "method": "Periodic cells of alternating semiconductor and contact, each with two interfaces and its own orientation of the contact, which takes the strain. The learned potential PET-MAD chose each cell's endings and arrangement. Our DFT code then relaxed all but the semiconductor's middle in r²SCAN (PAW, 480 eV). A barrier joins r²SCAN's Fermi level to the bulk's HSE06 band edges through the electrostatic potential in that middle, with spin–orbit coupling in the valence edge. It is the named face's, and the interface energy is the mean of that face's and the opposite one's. The interface energy is against the bulk semiconductor and the strained contact, whose strain energy is the learned potential's, at the chemical potentials given, and against the pure element for any added atoms. A relaxation has settled once its forces are under 0.12 eV/Å and the next step promises under 0.03 eV, or once they are under 0.35 eV/Å and two steps have gained under 0.03 eV.", "check_against_measurements": {"summary": "This method failed its comparison with measurements on such contacts. Against published electron barriers of 13 contacts on GaN and AlN, it was 1.16 eV off (root mean square), though studies of n-type and p-type layers differ by more than that among themselves. Within one study, the difference between two contacts was 1.00 eV off, which is worse than the 0.42 eV of predicting none. AlGaN₂, BN, most compounds and interface energies are unchecked. That comparison came before the search was made to favour stoichiometric faces, and a rerun of most of its cases was still worse than predicting none. The calculated gaps of GaN and AlN are 3.15 and 5.61 eV, against a measured 3.43 (Liu et al., MRS Proceedings) and 6.02 (Physical Review B 82, 075208, 2010). So these values are this method's, and aren't known to be a real contact's.", "properties": {}}, "notes": ["on this polar face the barrier is rough, as the potential's slope in the semiconductor's middle is followed in a straight line to the face", "every interface is clean and at 0 K; the search lets the outer 3 to 4 Å of each crystal mix, which for a reactive metal can take up most or all of the contact, as that may be only 11 Å thick", "the search is short and can miss the lowest arrangement, and the barriers have no image lowering or band bending", "the k-mesh is shifted to leave out the zone's centre, so states at a band's very edge aren't sampled; a negative barrier means that the Fermi level lies in the band, and its size is rough", "VASP supplied the band edges' small steps from the k-mesh to the true extrema, and the spin–orbit shift", "the search could add or remove outer atoms, so the element that meets the contact needn't be the one that usually ends this face"], "caution": "Some of these results are doubtful; see the notes after them.", "electron_barrier_eV": 1.13, "hole_barrier_eV": 2.02, "hse06_band_gap_eV": 3.15, "interface_energy_J_per_m2": 0.94, "values_are": "means over the cells", "cells_without_a_result": 0, "barrier_standard_error_eV": 0.22, "barrier_standard_error_is": "from these cells' scatter", "chemical_potentials_against_the_elements_eV": {"Ga": -0.65, "N": -0.65, "V": -0.42, "Pd": -0.21}, "cells": [{"contact_face": "(001)", "contact_strains_percent": [1.6, -1.4], "area_angstrom2": 61.6, "formula": "Ga55N56Pd36V20", "electron_barrier_eV": 1.54, "hole_barrier_eV": 1.61, "interface_energy_J_per_m2": 1.01, "rough_electron_barrier_at_the_opposite_face_eV": -0.08, "k_mesh": [6, 2, 1], "largest_force_eV_per_angstrom": 0.093, "relaxation_settled": true, "thickest_mixed_layer_angstrom": 0.0, "contact_atoms": 56, "contact_atoms_over_3.6_angstrom_from_the_semiconductors": 30, "structure_from_the_learned_potential": {"lattice_angstrom": [[4.783, 2.761, 0.0], [-7.971, 8.284, 0.0], [-3.463, 3.035, 33.792]], "species": ["Pd", "Pd", "Pd", "Pd", "Pd", "Pd", "Pd", "Pd", "Pd", "Pd", "Pd", "Pd", "V", "V", "V", "V", "N", "V", "N", "V", "N", "N", "N", "N", "V", "V", "N", "Ga", "N", "Ga", "Ga", "N", "Ga", "N", "Ga", "N", "Ga", "N", "N", "N", "Ga", "Ga", "Ga", "Ga", "Ga", "Ga", "Ga", "Ga", "N", "N", "N", "N", "N", "N", "N", "Ga", "Ga", "Ga", "Ga", "Ga", "Ga", "Ga", "N", "N", "N", "N", "N", "N", "N", "Ga", "Ga", "Ga", "Ga", "Ga", "Ga", "Ga", "N", "N", "N", "N", "N", "N", "N", "Ga", "Ga", "Ga", "Ga", "Ga", "Ga", "Ga", "N", "N", "N", "N", "N", "N", "N", "Ga", "Ga", "Ga", "Ga", "Ga", "Ga", "Ga", "N", "N", "N", "N", "N", "N", "N", "Ga", "Ga", "Ga", "Ga", "Ga", "Ga", "Ga", "N", "N", "N", "N", "N", "N", "N", "Ga", "Ga", "Ga", "Ga", "Ga", "Ga", "Pd", "Pd", "Pd", "Pd", "Pd", "Pd", "Pd", "Pd", "Pd", "Pd", "Pd", "Pd", "V", "V", "V", "V", "V", "V", "Pd", "Pd", "Pd", "Pd", "Pd", "Pd", "Pd", "Pd", "Pd", "Pd", "Pd", "Pd", "V", "V", "V", "V", "V", "V"], "cartesian_positions_angstrom": [[2.328, 1.876, -14.333], [-0.044, 0.48, -14.325], [0.509, 4.97, -14.12], [-3.791, 6.946, -14.146], [-1.392, 8.328, -14.111], [-1.896, 3.559, -14.106], [-3.553, 9.373, -12.858], [-5.896, 7.977, -12.66], [0.242, 2.545, -12.722], [-1.694, 5.896, -12.756], [-4.073, 4.596, -12.624], [2.656, 3.977, -12.56], [-3.26, 7.454, -11.313], [-1.092, 8.648, -11.088], [-1.698, 3.612, -11.234], [-3.219, 10.972, -10.947], [-2.884, 9.184, -10.156], [1.27, 2.737, -10.629], [-1.604, 6.775, -10.082], [-0.189, 5.748, -10.741], [-3.153, 3.434, -10.047], [-4.638, 6.821, -9.99], [-0.124, 3.829, -10.063], [1.165, 0.979, -9.938], [-4.864, 9.043, -10.428], [-3.095, 5.414, -10.122], [3.08, 2.925, -10.11], [-4.784, 6.525, -8.066], [-0.017, 5.522, -7.463], [-0.055, 3.684, -8.101], [-3.162, 3.56, -8.09], [-4.772, 8.35, -7.463], [3.176, 3.569, -8.162], [-3.16, 5.503, -7.614], [1.518, 0.938, -7.997], [-1.58, 2.66, -7.508], [-1.536, 6.533, -8.075], [1.548, 2.785, -7.451], [-1.558, 8.33, -7.436], [4.761, 2.72, -7.432], [-3.125, 9.206, -8.138], [-4.775, 8.307, -5.48], [-3.177, 5.513, -5.527], [-1.587, 8.299, -5.476], [-1.587, 2.729, -5.516], [-0.004, 5.518, -5.491], [-0.012, -0.011, -5.479], [1.583, 2.771, -5.486], [-6.384, 9.205, -4.888], [-4.76, 6.447, -4.908], [-3.181, 9.201, -4.868], [-3.181, 3.677, -4.915], [-1.599, 6.445, -4.903], [3.181, 3.671, -4.875], [-0.017, 3.68, -4.888], [-6.377, 9.204, -2.917], [-4.783, 6.443, -2.917], [-3.188, 9.204, -2.917], [-3.188, 3.682, -2.917], [-1.594, 6.443, -2.917], [3.188, 3.682, -2.917], [0.0, 3.682, -2.917], [-4.783, 8.284, -2.277], [-3.188, 5.522, -2.277], [-1.594, 8.284, -2.277], [-1.594, 2.761, -2.277], [0.0, 5.522, -2.277], [0.0, 0.0, -2.277], [1.594, 2.761, -2.277], [-4.783, 8.284, -0.32], [-3.188, 5.522, -0.32], [-1.594, 8.284, -0.32], [-1.594, 2.761, -0.32], [0.0, 5.522, -0.32], [0.0, 0.0, -0.32], [1.594, 2.761, -0.32], [-6.377, 9.204, 0.32], [-4.783, 6.443, 0.32], [-3.188, 9.204, 0.32], [-3.188, 3.682, 0.32], [-1.594, 6.443, 0.32], [3.188, 3.682, 0.32], [0.0, 3.682, 0.32], [-6.377, 9.204, 2.277], [-4.783, 6.443, 2.277], [-3.188, 9.204, 2.277], [-3.188, 3.682, 2.277], [-1.594, 6.443, 2.277], [3.188, 3.682, 2.277], [0.0, 3.682, 2.277], [-4.783, 8.284, 2.917], [-3.188, 5.522, 2.917], [-1.594, 8.284, 2.917], [-1.594, 2.761, 2.917], [0.0, 5.522, 2.917], [0.0, 0.0, 2.917], [1.594, 2.761, 2.917], [-4.783, 8.295, 4.877], [-3.202, 5.518, 4.867], [-1.586, 8.29, 4.863], [-1.606, 2.756, 4.868], [0.012, 5.532, 4.857], [0.007, -0.002, 4.877], [1.602, 2.769, 4.864], [-6.382, 9.224, 5.527], [-4.788, 6.462, 5.532], [-3.175, 9.194, 5.526], [-3.184, 3.686, 5.532], [-1.601, 6.44, 5.45], [3.2, 3.672, 5.533], [-0.008, 3.682, 5.454], [-1.578, 6.385, 7.368], [-0.046, 3.733, 7.374], [-3.141, 9.139, 7.475], [1.559, 0.999, 7.477], [3.21, 3.648, 7.494], [-4.804, 6.482, 7.493], [-3.219, 3.667, 7.518], [-0.022, 5.519, 8.074], [-1.569, 2.74, 8.091], [-3.196, 5.559, 8.088], [-1.528, 8.184, 8.113], [1.538, 2.874, 8.114], [-3.13, 10.977, 8.129], [-4.815, 8.371, 8.127], [1.139, 3.745, 9.928], [-0.96, 7.383, 9.92], [-2.786, 10.538, 10.046], [-5.015, 8.873, 10.047], [-1.403, 2.614, 10.051], [-3.216, 5.755, 10.048], [-1.062, 4.906, 11.069], [1.249, 6.241, 11.11], [-2.967, 8.101, 11.234], [-5.372, 6.715, 11.236], [3.138, 3.022, 11.239], [0.755, 1.649, 11.238], [-3.212, 5.75, 12.79], [-1.403, 2.616, 12.789], [-0.831, 7.144, 12.813], [0.994, 3.982, 12.806], [-5.105, 9.022, 12.828], [-2.699, 10.378, 12.828], [3.144, 3.037, 14.14], [0.736, 1.646, 14.141], [-2.981, 8.087, 14.146], [-5.357, 6.714, 14.147], [-1.103, 4.877, 14.156], [1.266, 6.246, 14.164], [-5.1, 9.019, 15.475], [1.043, 3.905, 15.477], [-0.871, 7.218, 15.488], [-2.707, 10.396, 15.474], [-1.357, 2.533, 15.47], [-3.26, 5.831, 15.47], [3.164, 2.997, 16.986], [1.279, 6.252, 16.847], [-5.387, 6.752, 16.984], [0.766, 1.612, 16.973], [-1.11, 4.868, 16.839], [-2.994, 8.134, 16.975], [-1.38, 2.565, 18.233], [-3.249, 5.811, 18.177], [-5.094, 9.006, 18.379], [1.021, 3.94, 18.202], [-0.863, 7.177, 18.239], [-2.713, 10.386, 18.399]]}, "structure_relaxed_in_r2scan": {"lattice_angstrom": [[4.783, 2.761, 0.0], [-7.971, 8.284, 0.0], [-3.482, 2.98, 33.711]], "species": ["Pd", "Pd", "Pd", "Pd", "Pd", "Pd", "Pd", "Pd", "Pd", "Pd", "Pd", "Pd", "V", "V", "V", "V", "N", "V", "N", "V", "N", "N", "N", "N", "V", "V", "N", "Ga", "N", "Ga", "Ga", "N", "Ga", "N", "Ga", "N", "Ga", "N", "N", "N", "Ga", "Ga", "Ga", "Ga", "Ga", "Ga", "Ga", "Ga", "N", "N", "N", "N", "N", "N", "N", "Ga", "Ga", "Ga", "Ga", "Ga", "Ga", "Ga", "N", "N", "N", "N", "N", "N", "N", "Ga", "Ga", "Ga", "Ga", "Ga", "Ga", "Ga", "N", "N", "N", "N", "N", "N", "N", "Ga", "Ga", "Ga", "Ga", "Ga", "Ga", "Ga", "N", "N", "N", "N", "N", "N", "N", "Ga", "Ga", "Ga", "Ga", "Ga", "Ga", "Ga", "N", "N", "N", "N", "N", "N", "N", "Ga", "Ga", "Ga", "Ga", "Ga", "Ga", "Ga", "N", "N", "N", "N", "N", "N", "N", "Ga", "Ga", "Ga", "Ga", "Ga", "Ga", "Pd", "Pd", "Pd", "Pd", "Pd", "Pd", "Pd", "Pd", "Pd", "Pd", "Pd", "Pd", "V", "V", "V", "V", "V", "V", "Pd", "Pd", "Pd", "Pd", "Pd", "Pd", "Pd", "Pd", "Pd", "Pd", "Pd", "Pd", "V", "V", "V", "V", "V", "V"], "cartesian_positions_angstrom": [[2.367, 1.926, -14.283], [-0.016, 0.526, -14.272], [0.53, 5.025, -14.087], [-3.774, 6.992, -14.143], [-1.376, 8.389, -14.077], [-1.892, 3.633, -14.075], [-3.507, 9.434, -12.804], [-5.826, 8.004, -12.642], [0.248, 2.614, -12.747], [-1.678, 5.953, -12.738], [-4.094, 4.671, -12.622], [2.662, 4.049, -12.522], [-3.334, 7.401, -11.468], [-1.194, 8.713, -11.025], [-1.654, 3.66, -11.28], [-3.25, 11.082, -10.975], [-2.892, 9.182, -10.178], [1.307, 2.766, -10.684], [-1.618, 6.751, -10.074], [-0.148, 5.786, -10.75], [-3.107, 3.507, -10.035], [-4.613, 6.858, -9.986], [-0.055, 3.857, -10.064], [1.228, 0.954, -9.958], [-4.831, 8.972, -10.364], [-3.135, 5.447, -10.271], [3.106, 2.908, -10.027], [-4.777, 6.524, -8.069], [-0.016, 5.524, -7.466], [-0.039, 3.683, -8.118], [-3.157, 3.582, -8.097], [-4.778, 8.351, -7.452], [3.176, 3.575, -8.158], [-3.164, 5.51, -7.559], [1.52, 0.938, -8.018], [-1.576, 2.672, -7.497], [-1.554, 6.521, -8.098], [1.549, 2.78, -7.438], [-1.562, 8.329, -7.447], [4.764, 2.726, -7.425], [-3.137, 9.214, -8.143], [-4.779, 8.306, -5.491], [-3.18, 5.517, -5.537], [-1.587, 8.298, -5.493], [-1.589, 2.735, -5.522], [-0.007, 5.524, -5.506], [-0.01, -0.011, -5.485], [1.58, 2.772, -5.493], [-6.384, 9.208, -4.873], [-4.765, 6.448, -4.889], [-3.181, 9.201, -4.86], [-3.183, 3.68, -4.899], [-1.6, 6.448, -4.887], [3.182, 3.674, -4.868], [-0.018, 3.686, -4.876], [-6.377, 9.204, -2.917], [-4.783, 6.443, -2.917], [-3.188, 9.204, -2.917], [-3.188, 3.682, -2.917], [-1.594, 6.443, -2.917], [3.188, 3.682, -2.917], [0.0, 3.682, -2.917], [-4.783, 8.284, -2.277], [-3.188, 5.522, -2.277], [-1.594, 8.284, -2.277], [-1.594, 2.761, -2.277], [0.0, 5.522, -2.277], [0.0, 0.0, -2.277], [1.594, 2.761, -2.277], [-4.783, 8.284, -0.32], [-3.188, 5.522, -0.32], [-1.594, 8.284, -0.32], [-1.594, 2.761, -0.32], [0.0, 5.522, -0.32], [0.0, 0.0, -0.32], [1.594, 2.761, -0.32], [-6.377, 9.204, 0.32], [-4.783, 6.443, 0.32], [-3.188, 9.204, 0.32], [-3.188, 3.682, 0.32], [-1.594, 6.443, 0.32], [3.188, 3.682, 0.32], [0.0, 3.682, 0.32], [-6.377, 9.204, 2.277], [-4.783, 6.443, 2.277], [-3.188, 9.204, 2.277], [-3.188, 3.682, 2.277], [-1.594, 6.443, 2.277], [3.188, 3.682, 2.277], [0.0, 3.682, 2.277], [-4.783, 8.284, 2.917], [-3.188, 5.522, 2.917], [-1.594, 8.284, 2.917], [-1.594, 2.761, 2.917], [0.0, 5.522, 2.917], [0.0, 0.0, 2.917], [1.594, 2.761, 2.917], [-4.784, 8.293, 4.89], [-3.202, 5.518, 4.876], [-1.586, 8.288, 4.874], [-1.604, 2.752, 4.876], [0.011, 5.529, 4.87], [0.008, -0.006, 4.89], [1.601, 2.766, 4.874], [-6.382, 9.222, 5.524], [-4.787, 6.46, 5.528], [-3.175, 9.19, 5.524], [-3.18, 3.686, 5.522], [-1.602, 6.438, 5.446], [3.201, 3.669, 5.528], [-0.008, 3.678, 5.448], [-1.578, 6.385, 7.381], [-0.042, 3.725, 7.384], [-3.137, 9.132, 7.492], [1.558, 1.0, 7.493], [3.214, 3.641, 7.508], [-4.804, 6.484, 7.507], [-3.206, 3.671, 7.524], [-0.009, 5.519, 8.031], [-1.564, 2.735, 8.099], [-3.195, 5.56, 8.097], [-1.521, 8.179, 8.113], [1.54, 2.876, 8.115], [-3.128, 10.97, 8.129], [-4.817, 8.372, 8.129], [1.125, 3.748, 9.948], [-0.971, 7.375, 9.944], [-2.81, 10.535, 10.063], [-5.027, 8.863, 10.064], [-1.414, 2.602, 10.06], [-3.232, 5.755, 10.057], [-1.082, 4.896, 11.026], [1.228, 6.231, 11.049], [-2.978, 8.09, 11.218], [-5.383, 6.704, 11.223], [3.12, 3.026, 11.228], [0.74, 1.65, 11.218], [-3.214, 5.733, 12.741], [-1.424, 2.63, 12.742], [-0.84, 7.132, 12.772], [0.974, 3.987, 12.763], [-5.116, 9.017, 12.776], [-2.714, 10.381, 12.775], [3.124, 3.027, 14.118], [0.735, 1.646, 14.112], [-2.985, 8.092, 14.115], [-5.377, 6.706, 14.118], [-1.112, 4.879, 14.137], [1.254, 6.242, 14.141], [-5.107, 9.007, 15.425], [1.025, 3.904, 15.43], [-0.882, 7.215, 15.442], [-2.721, 10.389, 15.424], [-1.372, 2.527, 15.424], [-3.275, 5.833, 15.42], [3.146, 2.992, 16.933], [1.263, 6.249, 16.802], [-5.394, 6.747, 16.924], [0.754, 1.61, 16.896], [-1.128, 4.871, 16.79], [-3.001, 8.127, 16.926], [-1.387, 2.575, 18.175], [-3.259, 5.806, 18.136], [-5.105, 8.997, 18.295], [1.0, 3.944, 18.136], [-0.86, 7.183, 18.181], [-2.719, 10.383, 18.321]]}}, {"contact_face": "(010)", "contact_strains_percent": [1.6, -3.5], "area_angstrom2": 44.0, "formula": "Ga49N45Pd29V14", "electron_barrier_eV": 0.65, "hole_barrier_eV": 2.5, "interface_energy_J_per_m2": 1.06, "rough_electron_barrier_at_the_opposite_face_eV": 1.23, "k_mesh": [6, 4, 1], "largest_force_eV_per_angstrom": 0.079, "relaxation_settled": true, "thickest_mixed_layer_angstrom": 0.2, "contact_atoms": 43, "contact_atoms_over_3.6_angstrom_from_the_semiconductors": 30, "structure_from_the_learned_potential": {"lattice_angstrom": [[4.783, 2.761, 0.0], [-6.377, 5.523, 0.0], [-0.634, -0.372, 38.893]], "species": ["V", "V", "Pd", "Pd", "Pd", "Pd", "Pd", "Pd", "Pd", "Pd", "V", "Pd", "N", "Ga", "Ga", "Ga", "Ga", "V", "N", "N", "N", "N", "Ga", "Ga", "Ga", "Ga", "N", "Ga", "N", "N", "N", "N", "Ga", "Ga", "Ga", "Ga", "Ga", "N", "N", "N", "N", "N", "Ga", "Ga", "Ga", "Ga", "Ga", "N", "N", "N", "N", "N", "Ga", "Ga", "Ga", "Ga", "Ga", "N", "N", "N", "N", "N", "Ga", "Ga", "Ga", "Ga", "Ga", "N", "N", "N", "N", "N", "Ga", "Ga", "Ga", "Ga", "Ga", "N", "N", "N", "N", "N", "Ga", "Ga", "Ga", "Ga", "Ga", "N", "N", "N", "N", "N", "Ga", "Ga", "Ga", "Ga", "Ga", "N", "N", "N", "N", "N", "Ga", "Ga", "Ga", "Ga", "Ga", "Pd", "Pd", "Pd", "Pd", "V", "V", "Pd", "Pd", "V", "V", "Pd", "Pd", "V", "V", "Pd", "Pd", "Pd", "Pd", "V", "V", "Pd", "Pd", "Pd", "Pd", "V", "V", "Pd", "Pd", "Pd", "Pd"], "cartesian_positions_angstrom": [[-0.549, 0.619, -14.905], [1.846, 1.988, -14.906], [-0.841, 6.564, -14.917], [0.475, 4.281, -14.921], [-3.223, 5.202, -14.927], [-1.898, 2.901, -14.929], [-5.006, 5.567, -12.934], [2.312, 3.934, -12.934], [0.021, 2.398, -12.94], [-2.699, 7.115, -12.941], [-3.834, 3.316, -13.186], [-1.474, 4.676, -12.81], [-3.28, 3.624, -10.077], [-1.628, 2.769, -10.859], [-3.192, 5.483, -10.863], [0.012, 0.041, -10.779], [1.641, 2.744, -10.782], [-0.049, 5.488, -10.654], [-1.551, 6.408, -10.047], [-4.744, 6.449, -10.061], [3.217, 3.704, -10.059], [-0.004, 3.727, -10.046], [1.604, 0.919, -8.109], [3.195, 3.684, -8.108], [-1.594, 6.438, -8.065], [-0.0, 3.678, -8.064], [-0.002, 5.517, -7.443], [-3.198, 3.672, -8.079], [-3.187, 5.512, -7.473], [-1.599, 2.762, -7.472], [1.599, 2.76, -7.474], [4.788, 2.76, -7.474], [-3.189, 5.521, -5.503], [-1.595, 2.759, -5.502], [0.0, 5.521, -5.486], [0.002, 0.002, -5.508], [1.599, 2.759, -5.508], [-4.782, 6.441, -4.879], [-3.187, 3.681, -4.876], [-1.597, 6.444, -4.877], [3.189, 3.681, -4.879], [0.001, 3.676, -4.877], [-4.783, 6.443, -2.917], [-3.188, 3.682, -2.917], [-1.594, 6.443, -2.917], [3.188, 3.682, -2.917], [0.0, 3.682, -2.917], [-3.188, 5.522, -2.277], [-1.594, 2.761, -2.277], [0.0, 5.522, -2.277], [0.0, 0.0, -2.277], [1.594, 2.761, -2.277], [-3.188, 5.522, -0.32], [-1.594, 2.761, -0.32], [0.0, 5.522, -0.32], [0.0, 0.0, -0.32], [1.594, 2.761, -0.32], [-4.783, 6.443, 0.32], [-3.188, 3.682, 0.32], [-1.594, 6.443, 0.32], [3.188, 3.682, 0.32], [0.0, 3.682, 0.32], [-4.783, 6.443, 2.277], [-3.188, 3.682, 2.277], [-1.594, 6.443, 2.277], [3.188, 3.682, 2.277], [0.0, 3.682, 2.277], [-3.188, 5.522, 2.917], [-1.594, 2.761, 2.917], [0.0, 5.522, 2.917], [0.0, 0.0, 2.917], [1.594, 2.761, 2.917], [-3.188, 5.524, 4.861], [-1.594, 2.764, 4.861], [0.002, 5.526, 4.864], [0.001, 0.004, 4.861], [1.596, 2.764, 4.861], [-4.782, 6.446, 5.514], [-3.186, 3.686, 5.519], [-1.597, 6.446, 5.509], [3.188, 3.684, 5.514], [-0.0, 3.682, 5.509], [-0.003, 3.68, 7.445], [-1.601, 6.447, 7.446], [3.191, 3.685, 7.451], [1.595, 0.928, 7.452], [-3.183, 3.689, 7.461], [-0.004, 5.524, 8.08], [1.594, 2.771, 8.109], [-6.372, 5.523, 8.109], [-1.591, 2.755, 8.125], [-3.196, 5.534, 8.126], [-0.007, 5.524, 9.997], [1.593, 2.794, 10.039], [-6.355, 5.514, 10.039], [-1.576, 2.741, 10.067], [-3.203, 5.558, 10.068], [-3.195, 3.684, 10.646], [-1.582, 6.435, 10.699], [-0.006, 3.706, 10.7], [3.212, 3.643, 10.734], [1.567, 0.97, 10.734], [-3.206, 3.676, 12.542], [-0.142, 3.914, 12.64], [-1.47, 6.214, 12.639], [3.395, 3.277, 12.652], [1.341, 1.313, 12.653], [-0.676, 2.126, 14.332], [-3.285, 6.645, 14.333], [-5.712, 5.233, 14.346], [1.67, 3.492, 14.347], [-1.961, 4.397, 14.544], [0.359, 5.736, 14.558], [-3.86, 4.848, 16.348], [-2.52, 2.526, 16.348], [1.186, 1.616, 16.353], [3.582, 2.99, 16.354], [-1.472, 6.222, 16.374], [-0.136, 3.907, 16.373], [-2.01, 4.367, 18.273], [0.402, 5.76, 18.265], [-3.341, 6.696, 18.275], [-5.727, 5.318, 18.27], [1.738, 3.435, 18.27], [-0.658, 2.05, 18.276], [3.578, 2.989, 20.175], [1.185, 1.61, 20.175], [-2.539, 2.548, 20.172], [-0.144, 3.93, 20.166], [-3.848, 4.818, 20.172], [-1.454, 6.2, 20.166], [-1.99, 4.378, 22.051], [0.386, 5.749, 22.066], [-3.338, 6.698, 22.068], [-5.727, 5.305, 22.082], [1.73, 3.436, 22.082], [-0.652, 2.047, 22.068]]}, "structure_relaxed_in_r2scan": {"lattice_angstrom": [[4.783, 2.761, 0.0], [-6.377, 5.523, 0.0], [-0.631, -0.372, 38.926]], "species": ["V", "V", "Pd", "Pd", "Pd", "Pd", "Pd", "Pd", "Pd", "Pd", "V", "Pd", "N", "Ga", "Ga", "Ga", "Ga", "V", "N", "N", "N", "N", "Ga", "Ga", "Ga", "Ga", "N", "Ga", "N", "N", "N", "N", "Ga", "Ga", "Ga", "Ga", "Ga", "N", "N", "N", "N", "N", "Ga", "Ga", "Ga", "Ga", "Ga", "N", "N", "N", "N", "N", "Ga", "Ga", "Ga", "Ga", "Ga", "N", "N", "N", "N", "N", "Ga", "Ga", "Ga", "Ga", "Ga", "N", "N", "N", "N", "N", "Ga", "Ga", "Ga", "Ga", "Ga", "N", "N", "N", "N", "N", "Ga", "Ga", "Ga", "Ga", "Ga", "N", "N", "N", "N", "N", "Ga", "Ga", "Ga", "Ga", "Ga", "N", "N", "N", "N", "N", "Ga", "Ga", "Ga", "Ga", "Ga", "Pd", "Pd", "Pd", "Pd", "V", "V", "Pd", "Pd", "V", "V", "Pd", "Pd", "V", "V", "Pd", "Pd", "Pd", "Pd", "V", "V", "Pd", "Pd", "Pd", "Pd", "V", "V", "Pd", "Pd", "Pd", "Pd"], "cartesian_positions_angstrom": [[-0.559, 0.628, -14.886], [1.844, 1.977, -14.886], [-0.846, 6.571, -14.907], [0.473, 4.283, -14.907], [-3.226, 5.204, -14.906], [-1.901, 2.902, -14.908], [-5.039, 5.564, -12.956], [2.296, 3.912, -12.964], [-0.009, 2.398, -12.921], [-2.722, 7.086, -12.923], [-3.869, 3.297, -13.161], [-1.462, 4.685, -12.834], [-3.282, 3.628, -10.058], [-1.648, 2.765, -10.916], [-3.21, 5.474, -10.916], [0.016, 0.057, -10.812], [1.655, 2.745, -10.818], [-0.052, 5.493, -10.671], [-1.537, 6.417, -10.046], [-4.738, 6.459, -10.051], [3.224, 3.711, -10.05], [0.008, 3.744, -10.049], [1.606, 0.924, -8.124], [3.197, 3.689, -8.124], [-1.592, 6.442, -8.086], [0.001, 3.683, -8.088], [-0.003, 5.52, -7.434], [-3.2, 3.675, -8.098], [-3.184, 5.516, -7.465], [-1.597, 2.768, -7.465], [1.598, 2.766, -7.465], [4.79, 2.762, -7.464], [-3.188, 5.522, -5.512], [-1.595, 2.762, -5.513], [-0.001, 5.521, -5.495], [0.002, 0.002, -5.516], [1.598, 2.762, -5.516], [-4.781, 6.444, -4.869], [-3.187, 3.682, -4.864], [-1.597, 6.446, -4.865], [3.19, 3.683, -4.869], [0.001, 3.678, -4.865], [-4.783, 6.443, -2.917], [-3.188, 3.682, -2.917], [-1.594, 6.443, -2.917], [3.188, 3.682, -2.917], [0.0, 3.682, -2.917], [-3.188, 5.522, -2.277], [-1.594, 2.761, -2.277], [0.0, 5.522, -2.277], [0.0, 0.0, -2.277], [1.594, 2.761, -2.277], [-3.188, 5.522, -0.32], [-1.594, 2.761, -0.32], [0.0, 5.522, -0.32], [0.0, 0.0, -0.32], [1.594, 2.761, -0.32], [-4.783, 6.443, 0.32], [-3.188, 3.682, 0.32], [-1.594, 6.443, 0.32], [3.188, 3.682, 0.32], [0.0, 3.682, 0.32], [-4.783, 6.443, 2.277], [-3.188, 3.682, 2.277], [-1.594, 6.443, 2.277], [3.188, 3.682, 2.277], [0.0, 3.682, 2.277], [-3.188, 5.522, 2.917], [-1.594, 2.761, 2.917], [0.0, 5.522, 2.917], [0.0, 0.0, 2.917], [1.594, 2.761, 2.917], [-3.188, 5.524, 4.867], [-1.594, 2.763, 4.866], [0.002, 5.525, 4.871], [0.001, 0.003, 4.867], [1.596, 2.762, 4.867], [-4.782, 6.445, 5.507], [-3.184, 3.686, 5.511], [-1.596, 6.446, 5.501], [3.19, 3.683, 5.507], [0.0, 3.681, 5.501], [-0.001, 3.679, 7.45], [-1.6, 6.447, 7.45], [3.193, 3.684, 7.459], [1.596, 0.927, 7.459], [-3.18, 3.689, 7.466], [-0.001, 5.525, 8.06], [1.596, 2.771, 8.096], [-6.37, 5.523, 8.096], [-1.588, 2.756, 8.109], [-3.192, 5.535, 8.108], [-0.003, 5.524, 9.996], [1.593, 2.792, 10.048], [-6.354, 5.512, 10.049], [-1.574, 2.744, 10.074], [-3.197, 5.554, 10.073], [-3.192, 3.683, 10.62], [-1.576, 6.431, 10.682], [-0.004, 3.71, 10.682], [3.213, 3.646, 10.711], [1.573, 0.966, 10.711], [-3.202, 3.676, 12.543], [-0.137, 3.934, 12.64], [-1.455, 6.201, 12.64], [3.391, 3.302, 12.657], [1.359, 1.291, 12.656], [-0.676, 2.139, 14.33], [-3.28, 6.634, 14.332], [-5.72, 5.226, 14.339], [1.668, 3.488, 14.342], [-1.97, 4.392, 14.549], [0.359, 5.734, 14.553], [-3.868, 4.843, 16.338], [-2.526, 2.522, 16.337], [1.186, 1.618, 16.36], [3.58, 2.985, 16.359], [-1.473, 6.219, 16.383], [-0.14, 3.905, 16.382], [-2.011, 4.368, 18.299], [0.4, 5.758, 18.289], [-3.34, 6.684, 18.286], [-5.728, 5.308, 18.277], [1.73, 3.442, 18.276], [-0.666, 2.059, 18.286], [3.582, 2.988, 20.204], [1.185, 1.616, 20.201], [-2.539, 2.537, 20.196], [-0.142, 3.923, 20.191], [-3.857, 4.824, 20.194], [-1.457, 6.21, 20.19], [-1.998, 4.377, 22.088], [0.383, 5.747, 22.118], [-3.338, 6.691, 22.096], [-5.726, 5.305, 22.13], [1.73, 3.442, 22.127], [-0.656, 2.056, 22.097]]}}, {"contact_face": "(013)", "contact_strains_percent": [4.3, 3.4], "area_angstrom2": 61.6, "formula": "Ga70N66Pd43V20", "electron_barrier_eV": 0.86, "hole_barrier_eV": 2.29, "interface_energy_J_per_m2": 0.77, "rough_electron_barrier_at_the_opposite_face_eV": 1.12, "k_mesh": [4, 4, 1], "largest_force_eV_per_angstrom": 0.046, "relaxation_settled": true, "thickest_mixed_layer_angstrom": 2.3, "contact_atoms": 63, "contact_atoms_over_3.6_angstrom_from_the_semiconductors": 37, "structure_from_the_learned_potential": {"lattice_angstrom": [[6.377, 5.523, 0.0], [-7.971, 2.761, 0.0], [-5.728, -1.728, 41.008]], "species": ["Pd", "Pd", "Pd", "Pd", "Pd", "Pd", "V", "V", "V", "V", "V", "V", "Pd", "Pd", "Pd", "Pd", "Pd", "Pd", "N", "N", "N", "Ga", "Ga", "Ga", "Ga", "Ga", "Ga", "Ga", "N", "N", "N", "N", "N", "N", "N", "Ga", "Ga", "Ga", "Ga", "Ga", "Ga", "Ga", "N", "N", "N", "N", "N", "N", "N", "Ga", "Ga", "Ga", "Ga", "Ga", "Ga", "Ga", "N", "N", "N", "N", "N", "N", "N", "Ga", "Ga", "Ga", "Ga", "Ga", "Ga", "Ga", "N", "N", "N", "N", "N", "N", "N", "Ga", "Ga", "Ga", "Ga", "Ga", "Ga", "Ga", "N", "N", "N", "N", "N", "N", "N", "Ga", "Ga", "Ga", "Ga", "Ga", "Ga", "Ga", "N", "N", "N", "N", "N", "N", "N", "Ga", "Ga", "Ga", "Ga", "Ga", "Ga", "Ga", "N", "N", "N", "N", "N", "N", "N", "Ga", "Ga", "Ga", "Ga", "Ga", "Ga", "Ga", "N", "N", "N", "N", "N", "N", "N", "Ga", "Ga", "Ga", "Ga", "Ga", "Ga", "Ga", "N", "N", "N", "N", "N", "N", "N", "Ga", "Ga", "Ga", "Ga", "Ga", "Ga", "Pd", "Pd", "Pd", "Pd", "Pd", "Pd", "Pd", "V", "V", "Ga", "Pd", "Pd", "V", "V", "Pd", "Pd", "Pd", "V", "Pd", "Pd", "Pd", "Pd", "V", "V", "V", "Pd", "Pd", "Pd", "Pd", "Pd", "Pd", "V", "V", "V", "Pd", "Pd", "Pd", "Pd", "Pd", "Pd", "V", "V", "V", "Pd", "Pd", "Pd"], "cartesian_positions_angstrom": [[0.265, 5.684, -15.612], [-2.38, 6.571, -15.556], [2.887, 4.771, -15.545], [-6.621, 2.982, -15.556], [-3.978, 2.072, -15.566], [-1.334, 1.101, -15.524], [0.892, 2.909, -15.499], [-1.956, 3.865, -15.503], [-4.514, 4.8, -15.503], [-0.817, 6.99, -13.514], [1.816, 6.126, -13.493], [4.508, 5.029, -13.464], [-0.34, 4.13, -13.441], [2.381, 3.274, -13.302], [-2.968, 5.15, -13.292], [0.288, 1.556, -13.242], [-2.446, 2.379, -13.247], [-5.079, 3.226, -13.248], [0.27, 5.963, -12.502], [-1.947, 7.937, -12.473], [3.189, 5.69, -12.432], [1.581, 2.713, -10.838], [-1.586, 2.772, -10.825], [-4.761, 2.766, -10.754], [-3.203, 5.502, -10.75], [0.02, 5.554, -10.592], [6.349, 5.497, -10.57], [3.19, 5.534, -10.506], [0.013, 3.675, -10.131], [-6.378, 3.664, -10.085], [-3.174, 3.673, -10.082], [3.168, 3.648, -10.081], [-1.618, 6.404, -10.016], [-1.584, 0.96, -10.011], [1.6, 6.482, -9.981], [0.003, 3.669, -8.129], [-3.18, 3.676, -8.11], [-6.367, 3.679, -8.102], [3.18, 3.658, -8.094], [-1.585, 0.941, -8.057], [-1.609, 6.423, -8.06], [1.593, 6.462, -8.039], [1.584, 2.754, -7.477], [3.194, 5.511, -7.471], [-7.963, 2.755, -7.47], [-0.001, 5.506, -7.469], [-1.588, 2.776, -7.461], [-3.202, 5.508, -7.46], [-4.777, 2.778, -7.453], [-4.78, 2.768, -5.496], [-3.193, 5.519, -5.5], [-1.591, 2.768, -5.501], [-0.0, 5.516, -5.504], [0.005, -0.001, -5.504], [1.59, 2.76, -5.51], [3.192, 5.517, -5.503], [-6.377, 3.683, -4.874], [3.183, 3.678, -4.876], [-3.186, 3.681, -4.869], [-1.595, 6.44, -4.879], [-1.593, 0.921, -4.88], [0.002, 3.68, -4.872], [1.594, 6.442, -4.88], [-6.377, 3.682, -2.917], [3.188, 3.682, -2.917], [-3.188, 3.682, -2.917], [-1.594, 6.443, -2.917], [-1.594, 0.92, -2.917], [0.0, 3.682, -2.917], [1.594, 6.443, -2.917], [-4.783, 2.761, -2.277], [-3.188, 5.522, -2.277], [-1.594, 2.761, -2.277], [0.0, 5.522, -2.277], [0.0, 0.0, -2.277], [1.594, 2.761, -2.277], [3.188, 5.522, -2.277], [-4.783, 2.761, -0.32], [-3.188, 5.522, -0.32], [-1.594, 2.761, -0.32], [0.0, 5.522, -0.32], [0.0, 0.0, -0.32], [1.594, 2.761, -0.32], [3.188, 5.522, -0.32], [-6.377, 3.682, 0.32], [3.188, 3.682, 0.32], [-3.188, 3.682, 0.32], [-1.594, 6.443, 0.32], [-1.594, 0.92, 0.32], [0.0, 3.682, 0.32], [1.594, 6.443, 0.32], [-6.377, 3.682, 2.277], [3.188, 3.682, 2.277], [-3.188, 3.682, 2.277], [-1.594, 6.443, 2.277], [-1.594, 0.92, 2.277], [0.0, 3.682, 2.277], [1.594, 6.443, 2.277], [-4.783, 2.761, 2.917], [-3.188, 5.522, 2.917], [-1.594, 2.761, 2.917], [0.0, 5.522, 2.917], [0.0, 0.0, 2.917], [1.594, 2.761, 2.917], [3.188, 5.522, 2.917], [-4.779, 2.766, 4.862], [-3.188, 5.524, 4.864], [-1.595, 2.764, 4.861], [-0.0, 5.526, 4.865], [0.0, 0.003, 4.864], [1.595, 2.764, 4.862], [3.189, 5.525, 4.863], [-6.374, 3.684, 5.507], [3.188, 3.684, 5.512], [-3.186, 3.682, 5.519], [-1.597, 6.445, 5.508], [-1.596, 0.926, 5.51], [-0.002, 3.681, 5.508], [1.596, 6.449, 5.509], [-6.375, 3.688, 7.447], [-0.003, 3.682, 7.449], [1.597, 6.454, 7.449], [-1.596, 0.928, 7.45], [3.191, 3.679, 7.453], [-3.184, 3.684, 7.464], [-1.6, 6.446, 7.453], [0.007, 5.523, 8.069], [-0.002, 0.015, 8.079], [1.59, 2.766, 8.104], [3.187, 5.522, 8.102], [-3.194, 5.517, 8.112], [-4.784, 2.774, 8.124], [-1.591, 2.76, 8.139], [-0.018, 5.558, 9.999], [-1.604, 8.266, 10.015], [1.584, 2.767, 10.036], [3.172, 5.517, 10.032], [-3.155, 5.525, 10.064], [-4.787, 2.795, 10.066], [-1.573, 2.744, 10.085], [-1.586, 6.455, 10.595], [1.596, 6.471, 10.668], [3.179, 3.654, 10.688], [-6.406, 3.708, 10.705], [0.014, 3.715, 10.704], [-1.608, 0.891, 10.721], [-3.167, 3.672, 10.745], [1.402, 6.516, 12.587], [0.163, 4.076, 12.602], [3.251, 3.624, 12.608], [4.648, 5.954, 12.611], [-6.71, 3.671, 12.629], [-2.977, 3.565, 12.661], [-1.272, 6.685, 12.739], [1.538, 2.797, 14.333], [-3.218, 1.722, 14.379], [-3.812, 4.797, 14.534], [-1.246, 3.732, 14.544], [-5.819, 2.594, 14.618], [-0.47, 0.887, 14.653], [1.036, 5.385, 14.75], [3.7, 4.709, 14.767], [-1.663, 6.377, 15.054], [2.618, 5.884, 16.766], [0.43, 3.855, 16.76], [-4.268, 3.049, 16.765], [-1.73, 2.134, 16.772], [3.089, 3.065, 16.813], [5.251, 4.957, 16.866], [0.012, 6.693, 16.866], [1.168, 1.147, 16.814], [-2.231, 4.822, 16.928], [-5.366, 4.212, 18.934], [-0.082, 2.315, 18.896], [-2.73, 3.243, 18.967], [-0.546, 5.061, 18.995], [-3.306, 6.056, 19.006], [1.984, 4.219, 18.968], [4.158, 6.031, 19.045], [1.53, 6.967, 19.06], [-1.119, 7.869, 19.048], [3.608, 4.429, 21.111], [0.956, 5.372, 21.142], [-1.69, 6.26, 21.118], [-5.949, 2.598, 21.141], [-0.645, 0.742, 21.13], [-3.273, 1.664, 21.15], [-1.149, 3.498, 21.173], [-3.811, 4.445, 21.183], [1.487, 2.597, 21.156], [-1.722, 1.902, 23.252], [-4.375, 2.805, 23.219], [0.924, 0.972, 23.212], [3.032, 2.829, 23.288], [0.391, 3.751, 23.31], [-2.223, 4.661, 23.315], [-0.125, 6.516, 23.411], [5.185, 4.666, 23.344], [2.537, 5.583, 23.358]]}, "structure_relaxed_in_r2scan": {"lattice_angstrom": [[6.377, 5.523, 0.0], [-7.971, 2.761, 0.0], [-5.652, -1.783, 40.972]], "species": ["Pd", "Pd", "Pd", "Pd", "Pd", "Pd", "V", "V", "V", "V", "V", "V", "Pd", "Pd", "Pd", "Pd", "Pd", "Pd", "N", "N", "N", "Ga", "Ga", "Ga", "Ga", "Ga", "Ga", "Ga", "N", "N", "N", "N", "N", "N", "N", "Ga", "Ga", "Ga", "Ga", "Ga", "Ga", "Ga", "N", "N", "N", "N", "N", "N", "N", "Ga", "Ga", "Ga", "Ga", "Ga", "Ga", "Ga", "N", "N", "N", "N", "N", "N", "N", "Ga", "Ga", "Ga", "Ga", "Ga", "Ga", "Ga", "N", "N", "N", "N", "N", "N", "N", "Ga", "Ga", "Ga", "Ga", "Ga", "Ga", "Ga", "N", "N", "N", "N", "N", "N", "N", "Ga", "Ga", "Ga", "Ga", "Ga", "Ga", "Ga", "N", "N", "N", "N", "N", "N", "N", "Ga", "Ga", "Ga", "Ga", "Ga", "Ga", "Ga", "N", "N", "N", "N", "N", "N", "N", "Ga", "Ga", "Ga", "Ga", "Ga", "Ga", "Ga", "N", "N", "N", "N", "N", "N", "N", "Ga", "Ga", "Ga", "Ga", "Ga", "Ga", "Ga", "N", "N", "N", "N", "N", "N", "N", "Ga", "Ga", "Ga", "Ga", "Ga", "Ga", "Pd", "Pd", "Pd", "Pd", "Pd", "Pd", "Pd", "V", "V", "Ga", "Pd", "Pd", "V", "V", "Pd", "Pd", "Pd", "V", "Pd", "Pd", "Pd", "Pd", "V", "V", "V", "Pd", "Pd", "Pd", "Pd", "Pd", "Pd", "V", "V", "V", "Pd", "Pd", "Pd", "Pd", "Pd", "Pd", "V", "V", "V", "Pd", "Pd", "Pd"], "cartesian_positions_angstrom": [[0.227, 5.742, -15.59], [-2.414, 6.663, -15.553], [2.855, 4.836, -15.532], [-6.648, 3.006, -15.53], [-4.007, 2.09, -15.52], [-1.369, 1.168, -15.519], [0.882, 3.001, -15.447], [-1.91, 3.925, -15.475], [-4.608, 4.882, -15.447], [-0.828, 7.031, -13.514], [1.797, 6.159, -13.474], [4.538, 5.155, -13.501], [-0.365, 4.185, -13.405], [2.371, 3.385, -13.268], [-2.988, 5.232, -13.332], [0.306, 1.599, -13.276], [-2.445, 2.398, -13.23], [-5.079, 3.253, -13.249], [0.239, 5.987, -12.497], [-1.932, 8.001, -12.477], [3.113, 5.496, -12.45], [1.591, 2.723, -10.889], [-1.596, 2.778, -10.845], [-4.753, 2.772, -10.78], [-3.204, 5.491, -10.798], [0.017, 5.561, -10.589], [6.348, 5.499, -10.568], [3.186, 5.517, -10.519], [0.012, 3.679, -10.13], [-6.378, 3.671, -10.09], [-3.176, 3.675, -10.066], [3.179, 3.643, -10.063], [-1.62, 6.409, -10.018], [-1.594, 0.957, -10.025], [1.606, 6.482, -9.989], [0.006, 3.667, -8.145], [-3.181, 3.678, -8.119], [-6.364, 3.683, -8.121], [3.184, 3.652, -8.108], [-1.59, 0.941, -8.075], [-1.611, 6.422, -8.073], [1.595, 6.462, -8.054], [1.585, 2.753, -7.469], [3.194, 5.51, -7.463], [-7.963, 2.758, -7.468], [0.001, 5.506, -7.465], [-1.586, 2.774, -7.457], [-3.199, 5.508, -7.447], [-4.778, 2.777, -7.447], [-4.781, 2.767, -5.501], [-3.192, 5.517, -5.502], [-1.591, 2.766, -5.507], [0.0, 5.513, -5.51], [0.005, -0.002, -5.511], [1.59, 2.759, -5.514], [3.192, 5.516, -5.508], [-6.377, 3.682, -4.867], [3.185, 3.677, -4.868], [-3.185, 3.679, -4.863], [-1.593, 6.44, -4.872], [-1.591, 0.92, -4.873], [0.002, 3.679, -4.866], [1.595, 6.441, -4.874], [-6.377, 3.682, -2.917], [3.188, 3.682, -2.917], [-3.188, 3.682, -2.917], [-1.594, 6.443, -2.917], [-1.594, 0.92, -2.917], [0.0, 3.682, -2.917], [1.594, 6.443, -2.917], [-4.783, 2.761, -2.277], [-3.188, 5.522, -2.277], [-1.594, 2.761, -2.277], [0.0, 5.522, -2.277], [0.0, 0.0, -2.277], [1.594, 2.761, -2.277], [3.188, 5.522, -2.277], [-4.783, 2.761, -0.32], [-3.188, 5.522, -0.32], [-1.594, 2.761, -0.32], [0.0, 5.522, -0.32], [0.0, 0.0, -0.32], [1.594, 2.761, -0.32], [3.188, 5.522, -0.32], [-6.377, 3.682, 0.32], [3.188, 3.682, 0.32], [-3.188, 3.682, 0.32], [-1.594, 6.443, 0.32], [-1.594, 0.92, 0.32], [0.0, 3.682, 0.32], [1.594, 6.443, 0.32], [-6.377, 3.682, 2.277], [3.188, 3.682, 2.277], [-3.188, 3.682, 2.277], [-1.594, 6.443, 2.277], [-1.594, 0.92, 2.277], [0.0, 3.682, 2.277], [1.594, 6.443, 2.277], [-4.783, 2.761, 2.917], [-3.188, 5.522, 2.917], [-1.594, 2.761, 2.917], [0.0, 5.522, 2.917], [0.0, 0.0, 2.917], [1.594, 2.761, 2.917], [3.188, 5.522, 2.917], [-4.78, 2.759, 4.866], [-3.188, 5.517, 4.871], [-1.594, 2.756, 4.866], [0.0, 5.519, 4.872], [0.0, -0.004, 4.87], [1.594, 2.756, 4.867], [3.189, 5.519, 4.868], [-6.373, 3.677, 5.506], [3.188, 3.677, 5.506], [-3.186, 3.674, 5.514], [-1.595, 6.439, 5.505], [-1.596, 0.918, 5.508], [-0.001, 3.673, 5.506], [1.597, 6.443, 5.506], [-6.376, 3.676, 7.456], [0.001, 3.668, 7.457], [1.598, 6.444, 7.455], [-1.594, 0.917, 7.458], [3.189, 3.666, 7.456], [-3.184, 3.67, 7.469], [-1.596, 6.436, 7.46], [0.012, 5.511, 8.062], [-0.002, 0.002, 8.079], [1.594, 2.751, 8.102], [3.187, 5.51, 8.091], [-3.192, 5.506, 8.091], [-4.784, 2.763, 8.122], [-1.59, 2.749, 8.13], [-0.012, 5.537, 10.007], [-1.608, 8.244, 10.034], [1.588, 2.743, 10.053], [3.174, 5.502, 10.033], [-3.149, 5.509, 10.051], [-4.788, 2.78, 10.08], [-1.572, 2.731, 10.093], [-1.582, 6.432, 10.585], [1.601, 6.454, 10.667], [3.193, 3.641, 10.67], [-6.413, 3.682, 10.72], [0.023, 3.693, 10.697], [-1.615, 0.875, 10.714], [-3.166, 3.666, 10.729], [1.429, 6.559, 12.599], [0.143, 4.08, 12.607], [3.306, 3.612, 12.594], [4.591, 6.029, 12.631], [-6.781, 3.642, 12.646], [-2.959, 3.63, 12.66], [-1.178, 6.398, 12.746], [1.551, 2.846, 14.288], [-3.25, 1.782, 14.357], [-3.799, 4.863, 14.528], [-1.252, 3.78, 14.556], [-5.856, 2.594, 14.619], [-0.493, 0.925, 14.637], [1.038, 5.418, 14.788], [3.558, 4.75, 14.762], [-1.684, 6.448, 15.061], [2.609, 6.014, 16.753], [0.432, 3.898, 16.736], [-4.335, 3.149, 16.778], [-1.655, 2.136, 16.791], [3.05, 3.133, 16.798], [5.191, 4.978, 16.842], [-0.017, 6.708, 16.882], [1.108, 1.164, 16.816], [-2.247, 4.88, 16.942], [-5.373, 4.244, 18.918], [-0.09, 2.357, 18.899], [-2.747, 3.248, 18.951], [-0.533, 5.08, 19.0], [-3.311, 6.067, 19.001], [1.941, 4.255, 18.988], [4.138, 6.047, 19.037], [1.513, 7.005, 19.071], [-1.144, 7.919, 19.037], [3.619, 4.444, 21.116], [0.966, 5.388, 21.145], [-1.684, 6.284, 21.114], [-5.944, 2.643, 21.132], [-0.649, 0.771, 21.132], [-3.246, 1.691, 21.138], [-1.147, 3.537, 21.166], [-3.805, 4.479, 21.177], [1.494, 2.631, 21.141], [-1.694, 1.914, 23.241], [-4.341, 2.797, 23.199], [0.952, 0.986, 23.197], [3.061, 2.862, 23.276], [0.435, 3.793, 23.279], [-2.178, 4.716, 23.302], [-0.106, 6.554, 23.392], [5.2, 4.698, 23.369], [2.557, 5.601, 23.364]]}}, {"contact_face": "(011)", "contact_strains_percent": [6.0, 0.9], "area_angstrom2": 52.8, "formula": "Ga46N46Pd34V16", "electron_barrier_eV": 1.48, "hole_barrier_eV": 1.68, "interface_energy_J_per_m2": 0.91, "rough_electron_barrier_at_the_opposite_face_eV": 0.55, "k_mesh": [4, 4, 1], "largest_force_eV_per_angstrom": 0.108, "relaxation_settled": true, "thickest_mixed_layer_angstrom": 0.0, "contact_atoms": 50, "contact_atoms_over_3.6_angstrom_from_the_semiconductors": 24, "structure_from_the_learned_potential": {"lattice_angstrom": [[-6.377, 0.0, 0.0], [-1.594, -8.284, 0.0], [-0.121, 1.418, 34.03]], "species": ["Pd", "Pd", "Pd", "Pd", "V", "V", "V", "V", "N", "N", "Pd", "N", "N", "Pd", "Ga", "Ga", "Ga", "Ga", "N", "N", "N", "Ga", "Ga", "N", "N", "N", "Ga", "Ga", "Ga", "Ga", "Ga", "Ga", "N", "N", "N", "N", "N", "N", "Ga", "Ga", "Ga", "Ga", "Ga", "Ga", "N", "N", "N", "N", "N", "N", "Ga", "Ga", "Ga", "Ga", "Ga", "Ga", "N", "N", "N", "N", "N", "N", "Ga", "Ga", "Ga", "Ga", "Ga", "Ga", "N", "N", "N", "N", "N", "N", "Ga", "Ga", "Ga", "Ga", "Ga", "Ga", "N", "N", "N", "N", "N", "N", "Ga", "Ga", "Ga", "Ga", "Ga", "Ga", "N", "N", "N", "N", "N", "N", "Ga", "Ga", "Ga", "Ga", "Pd", "Pd", "Pd", "Pd", "Pd", "Pd", "Pd", "Pd", "V", "V", "V", "V", "Pd", "Pd", "Pd", "Pd", "Pd", "Pd", "Pd", "Pd", "V", "V", "V", "V", "Pd", "Pd", "Pd", "Pd", "Pd", "Pd", "Pd", "Pd", "V", "V", "V", "V", "Pd", "Pd", "Pd", "Pd"], "cartesian_positions_angstrom": [[-3.211, -6.332, -12.479], [-3.623, -0.195, -12.378], [-1.149, -4.213, -12.295], [-5.541, -2.227, -12.256], [-1.688, -1.919, -11.148], [-5.65, -5.995, -11.097], [-3.598, -3.944, -11.041], [-1.251, -8.198, -11.066], [-0.217, -1.42, -10.133], [-4.865, -4.759, -10.047], [-3.72, -7.756, -10.297], [-3.017, -2.503, -10.079], [-6.463, -7.268, -10.013], [-1.848, -5.7, -10.234], [-3.173, -1.901, -8.175], [-6.391, -1.8, -8.174], [-4.805, -4.609, -8.091], [-6.367, -7.362, -8.058], [-3.183, -0.053, -7.513], [-3.217, -5.489, -7.407], [-4.808, -2.747, -7.546], [-3.15, -7.325, -8.006], [-1.591, -4.623, -8.067], [-1.566, -2.773, -7.504], [-6.363, -5.531, -7.426], [0.022, -0.0, -7.436], [-6.372, -5.524, -5.473], [-4.79, -2.752, -5.54], [-4.78, -8.304, -5.511], [-3.196, -5.511, -5.456], [-1.585, -2.762, -5.519], [0.008, -0.005, -5.482], [-1.591, -4.598, -4.877], [-6.376, -1.846, -4.887], [-6.366, -7.371, -4.881], [-4.789, -4.583, -4.877], [-3.189, -1.857, -4.901], [-3.193, -7.369, -4.886], [-1.594, -4.602, -2.917], [-6.377, -1.841, -2.917], [-6.377, -7.363, -2.917], [-4.783, -4.602, -2.917], [-3.188, -1.841, -2.917], [-3.188, -7.363, -2.917], [-6.377, -5.522, -2.277], [-4.783, -2.761, -2.277], [-4.783, -8.284, -2.277], [-3.188, -5.522, -2.277], [-1.594, -2.761, -2.277], [0.0, 0.0, -2.277], [-6.377, -5.522, -0.32], [-4.783, -2.761, -0.32], [-4.783, -8.284, -0.32], [-3.188, -5.522, -0.32], [-1.594, -2.761, -0.32], [0.0, 0.0, -0.32], [-1.594, -4.602, 0.32], [-6.377, -1.841, 0.32], [-6.377, -7.363, 0.32], [-4.783, -4.602, 0.32], [-3.188, -1.841, 0.32], [-3.188, -7.363, 0.32], [-1.594, -4.602, 2.277], [-6.377, -1.841, 2.277], [-6.377, -7.363, 2.277], [-4.783, -4.602, 2.277], [-3.188, -1.841, 2.277], [-3.188, -7.363, 2.277], [-6.377, -5.522, 2.917], [-4.783, -2.761, 2.917], [-4.783, -8.284, 2.917], [-3.188, -5.522, 2.917], [-1.594, -2.761, 2.917], [0.0, 0.0, 2.917], [-6.388, -5.522, 4.86], [-4.78, -2.746, 4.858], [-4.758, -8.278, 4.864], [-3.178, -5.519, 4.877], [-1.598, -2.77, 4.877], [-0.018, 0.002, 4.869], [-1.588, -4.608, 5.567], [-6.383, -1.844, 5.494], [-6.375, -7.374, 5.46], [-4.791, -4.6, 5.477], [-3.186, -1.834, 5.498], [-3.184, -7.339, 5.553], [-6.344, -7.432, 7.376], [-4.826, -4.564, 7.4], [-6.356, -1.875, 7.438], [-3.223, -1.808, 7.455], [-1.581, -4.622, 7.546], [-3.22, -7.326, 7.542], [-4.782, -2.758, 8.085], [-6.367, -0.016, 8.033], [-4.773, -8.268, 8.127], [-1.599, -2.747, 8.082], [-6.342, -5.614, 8.104], [-3.235, -5.426, 8.184], [-6.334, -0.214, 9.932], [-3.739, -4.609, 9.924], [-1.858, -2.405, 9.947], [-5.979, -6.354, 9.918], [-4.39, -2.194, 10.478], [-2.474, -0.003, 10.494], [-6.341, -4.096, 10.855], [-1.977, -6.205, 10.886], [-6.462, -7.951, 11.867], [-0.503, -1.644, 11.878], [-4.52, -5.872, 11.924], [-2.503, -3.746, 11.927], [-3.055, -1.329, 12.842], [-4.917, -3.312, 12.895], [-2.737, -7.659, 12.919], [-6.978, -5.52, 12.98], [-5.436, -1.088, 14.122], [-1.004, -3.17, 14.092], [-3.022, -5.249, 14.102], [-5.061, -7.31, 14.131], [-3.574, -2.747, 15.091], [-5.556, -4.815, 15.086], [-7.595, -6.902, 15.097], [-1.622, -0.69, 15.096], [-3.625, -6.616, 16.263], [-4.032, -0.417, 16.265], [-6.03, -2.506, 16.253], [-1.634, -4.556, 16.256], [-0.115, -0.114, 17.343], [-2.085, -2.176, 17.358], [-4.083, -4.251, 17.362], [-6.098, -6.324, 17.34], [-4.642, -1.78, 18.392], [-6.637, -3.853, 18.424], [-2.264, -5.919, 18.439], [-4.26, -7.98, 18.421], [-4.768, -5.637, 19.504], [-6.746, -7.735, 19.519], [-0.676, -1.457, 19.54], [-2.676, -3.52, 19.523], [-2.763, -7.433, 20.676], [-3.164, -1.235, 20.637], [-5.165, -3.236, 20.649], [-7.146, -5.315, 20.681]]}, "structure_relaxed_in_r2scan": {"lattice_angstrom": [[-6.377, 0.0, 0.0], [-1.594, -8.284, 0.0], [-0.061, 1.353, 33.978]], "species": ["Pd", "Pd", "Pd", "Pd", "V", "V", "V", "V", "N", "N", "Pd", "N", "N", "Pd", "Ga", "Ga", "Ga", "Ga", "N", "N", "N", "Ga", "Ga", "N", "N", "N", "Ga", "Ga", "Ga", "Ga", "Ga", "Ga", "N", "N", "N", "N", "N", "N", "Ga", "Ga", "Ga", "Ga", "Ga", "Ga", "N", "N", "N", "N", "N", "N", "Ga", "Ga", "Ga", "Ga", "Ga", "Ga", "N", "N", "N", "N", "N", "N", "Ga", "Ga", "Ga", "Ga", "Ga", "Ga", "N", "N", "N", "N", "N", "N", "Ga", "Ga", "Ga", "Ga", "Ga", "Ga", "N", "N", "N", "N", "N", "N", "Ga", "Ga", "Ga", "Ga", "Ga", "Ga", "N", "N", "N", "N", "N", "N", "Ga", "Ga", "Ga", "Ga", "Pd", "Pd", "Pd", "Pd", "Pd", "Pd", "Pd", "Pd", "V", "V", "V", "V", "Pd", "Pd", "Pd", "Pd", "Pd", "Pd", "Pd", "Pd", "V", "V", "V", "V", "Pd", "Pd", "Pd", "Pd", "Pd", "Pd", "Pd", "Pd", "V", "V", "V", "V", "Pd", "Pd", "Pd", "Pd"], "cartesian_positions_angstrom": [[-3.249, -6.288, -12.489], [-3.667, -0.155, -12.372], [-1.191, -4.188, -12.272], [-5.565, -2.215, -12.188], [-1.712, -1.886, -11.113], [-5.712, -5.899, -11.124], [-3.608, -3.919, -11.022], [-1.282, -8.177, -11.007], [-0.182, -1.46, -10.15], [-4.849, -4.75, -10.026], [-3.749, -7.714, -10.343], [-3.064, -2.444, -10.069], [-6.42, -7.248, -10.027], [-1.84, -5.715, -10.259], [-3.176, -1.905, -8.163], [-6.388, -1.808, -8.182], [-4.802, -4.617, -8.079], [-6.36, -7.364, -8.069], [-3.181, -0.054, -7.504], [-3.214, -5.502, -7.406], [-4.808, -2.755, -7.533], [-3.151, -7.334, -8.055], [-1.59, -4.628, -8.108], [-1.564, -2.774, -7.503], [-6.366, -5.537, -7.426], [0.022, -0.003, -7.447], [-6.372, -5.526, -5.483], [-4.789, -2.755, -5.54], [-4.777, -8.306, -5.52], [-3.192, -5.517, -5.468], [-1.582, -2.766, -5.529], [0.009, -0.007, -5.497], [-1.589, -4.6, -4.87], [-6.374, -1.846, -4.881], [-6.363, -7.374, -4.875], [-4.786, -4.586, -4.87], [-3.185, -1.858, -4.894], [-3.189, -7.373, -4.878], [-1.594, -4.602, -2.917], [-6.377, -1.841, -2.917], [-6.377, -7.363, -2.917], [-4.783, -4.602, -2.917], [-3.188, -1.841, -2.917], [-3.188, -7.363, -2.917], [-6.377, -5.522, -2.277], [-4.783, -2.761, -2.277], [-4.783, -8.284, -2.277], [-3.188, -5.522, -2.277], [-1.594, -2.761, -2.277], [0.0, 0.0, -2.277], [-6.377, -5.522, -0.32], [-4.783, -2.761, -0.32], [-4.783, -8.284, -0.32], [-3.188, -5.522, -0.32], [-1.594, -2.761, -0.32], [0.0, 0.0, -0.32], [-1.594, -4.602, 0.32], [-6.377, -1.841, 0.32], [-6.377, -7.363, 0.32], [-4.783, -4.602, 0.32], [-3.188, -1.841, 0.32], [-3.188, -7.363, 0.32], [-1.594, -4.602, 2.277], [-6.377, -1.841, 2.277], [-6.377, -7.363, 2.277], [-4.783, -4.602, 2.277], [-3.188, -1.841, 2.277], [-3.188, -7.363, 2.277], [-6.377, -5.522, 2.917], [-4.783, -2.761, 2.917], [-4.783, -8.284, 2.917], [-3.188, -5.522, 2.917], [-1.594, -2.761, 2.917], [0.0, 0.0, 2.917], [-6.389, -5.521, 4.866], [-4.782, -2.744, 4.864], [-4.761, -8.276, 4.872], [-3.182, -5.515, 4.882], [-1.6, -2.767, 4.881], [-0.017, 0.005, 4.874], [-1.589, -4.604, 5.56], [-6.385, -1.839, 5.491], [-6.376, -7.37, 5.464], [-4.794, -4.596, 5.477], [-3.186, -1.832, 5.493], [-3.182, -7.336, 5.548], [-6.345, -7.426, 7.39], [-4.834, -4.554, 7.408], [-6.361, -1.866, 7.445], [-3.224, -1.805, 7.463], [-1.589, -4.616, 7.546], [-3.221, -7.324, 7.546], [-4.786, -2.748, 8.08], [-6.369, -0.011, 8.046], [-4.773, -8.266, 8.113], [-1.602, -2.742, 8.084], [-6.352, -5.606, 8.108], [-3.244, -5.42, 8.177], [-6.339, -0.206, 9.95], [-3.737, -4.626, 9.943], [-1.838, -2.417, 9.963], [-6.019, -6.316, 9.945], [-4.383, -2.187, 10.494], [-2.497, -0.004, 10.488], [-6.342, -4.076, 10.869], [-1.994, -6.202, 10.892], [-6.469, -7.946, 11.878], [-0.497, -1.633, 11.886], [-4.537, -5.87, 11.926], [-2.519, -3.736, 11.931], [-3.045, -1.296, 12.848], [-4.909, -3.299, 12.908], [-2.773, -7.669, 12.912], [-6.99, -5.522, 12.993], [-5.443, -1.085, 14.154], [-1.014, -3.165, 14.096], [-3.046, -5.251, 14.098], [-5.078, -7.293, 14.155], [-3.573, -2.756, 15.105], [-5.566, -4.804, 15.102], [-7.612, -6.896, 15.09], [-1.632, -0.687, 15.097], [-3.61, -6.607, 16.263], [-4.016, -0.425, 16.262], [-6.039, -2.523, 16.255], [-1.643, -4.557, 16.246], [-0.102, -0.134, 17.324], [-2.067, -2.183, 17.358], [-4.08, -4.272, 17.385], [-6.095, -6.352, 17.334], [-4.607, -1.798, 18.354], [-6.63, -3.885, 18.402], [-2.266, -5.957, 18.441], [-4.233, -7.992, 18.411], [-4.774, -5.697, 19.509], [-6.762, -7.808, 19.54], [-0.604, -1.459, 19.549], [-2.638, -3.522, 19.511], [-2.731, -7.48, 20.7], [-3.13, -1.256, 20.616], [-5.139, -3.264, 20.597], [-7.125, -5.355, 20.658]]}}], "notes_on_the_results": {"known_limit": "This design's search didn't favour stoichiometric faces.", "notes": ["the chemical potentials given are in the middle of the range that the two crystals allow; the search could add or remove atoms at those, as if from a reservoir, and the interface energy includes what that gained; had the two crystals been their only source, with pure elements left over, the same cells would give about 1.2 J/m², or less if those elements reacted in turn", "in 1 of its 4 cells the two crystals have mixed, so the interface isn't abrupt: the barrier there is that of the mixed layer found, and not of the contact's own crystal and face, and the interface energy includes the heat of that reaction, as far as this thin cell and short search let it go"]}, "run_times": ["structure search with the learned potential PET-MAD, 8 runs (126 to 199 atoms): 513 to 1,119 s each on 16 vCPUs (AMD EPYC, Intel Xeon).", "r²SCAN relaxation in our DFT code, 4 runs (137 to 199 atoms): 259 to 1,046 s each on 16 vCPUs (AMD EPYC, Intel Xeon).", "r²SCAN single point in our DFT code (167 atoms): 1,242 s on 16 vCPUs (Intel Xeon).", "r²SCAN single point in our DFT code, 2 runs (137 to 142 atoms): 241 to 366 s each on 16 vCPUs (AMD EPYC, Intel Xeon).", "r²SCAN single point in our DFT code (199 atoms): 210 s on 60 vCPUs (AMD EPYC)."]}